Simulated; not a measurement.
{"kind": "the pinning of a ferroelectric domain wall by a point defect", "material": "AlN", "phase": "wurtzite (P6₃mc), whose non-polar parent has flat hexagonal layers. That phase is assumed, and needn't be the stable one, nor switch in practice", "condition": "a bulk crystal strained across its polar axis, by −2% in both directions, with c relaxed, as in a film", "wall": "180° wall on (21-30), an IDB* with a kink every 2½ cells, whose step moves those kinks", "defect": "Mg in place of Al, with a charge of −1", "site": "at (0.333, 0.667, 0) of the non-polar parent's cell", "method": "Plane-wave PAW DFT at 0 K, with no applied field and no zero-point energy, in our DFT code, whose builds are named with the runs below. The main method is r²SCAN+rVV10, on whose forces the structures were relaxed. The periodic cell has 216 sites and two walls, and is 27 Å long. Its vectors are held at the clean cell's, midway through a step. The defect repeats every 8.0 Å along the wall, one to 81 Å², and every energy is for that area. A uniform background balances its charge, with no correction. Its images make a charged sheet, whose field can attract a wall that is more polarisable than a domain. One wall was put at 8 places, 1.0 Å apart. At each, the defect began on its own site, wherever the switching had carried that, and its diffusion wasn't searched. Deep in a domain the defect lies 8.3 Å or more from either wall. Each time DFT relaxed it, the learned potential PET-MAD then relaxed 11 shaken copies, and DFT tried the lowest other forms that it found, and those from the wall's other places, if any. A wall's stated distance leaves out any slide or lean of under a fifth of a step. At its lowest place, the host's moves and any empty site count from a clean cell whose wall lies only about there, which can shift them by 0.1 Å or more. A climbing elastic band joins each place to the next. It began on the clean wall's path, and on another too where PET-MAD found a lower one from other orders of the moving rows. The values in r²SCAN, PBEsol, LDA and HSE06 are single points on the main method's structures, stretched to each one's own lattice, which tend to agree better than separate relaxations would. Our DFT code's energies are on a shifted 2×2×1 k-mesh, at a cutoff of 540 eV (510 in HSE06). Its search for lower electronic states was on for each of those points, which were closed shells, without spin.", "numerical_checks": "For 55 cases in AlN, GaN and ZnO, a cell of 1.5 or 2 times the area, with longer columns, changed 54 bindings by 0.012 eV on average (7% of their mean size, and 0.15 eV at most, though some under 0.04 eV rose by half or more), and one by 0.22 eV, or 46% (GaN's N vacancy with a charge of +3, which took another form in the wider cell). But the barrier through the defect, less the clean wall's, fell in 46 of the 47 that have one, on average by about 100% of its mean size, and in nine enough to change its sign. For three defects in PbTiO₃, at 2.25 times the area, those two changes were 27% and 87%. For six at HfO₂'s Pbca wall, at twice the area, they were 7% and 104%, and for a charged vacancy the second changed sign. At another of HfO₂'s (010) walls three bindings fell by 8 to 38%, most for a charged vacancy that had held the wall partway through a step. So barriers, and such bindings, hold only for the cell that is named. Other walls of fluorites, and the niobates, hadn't been compared so. In 16 cases VASP's bindings on the same structures differed by 4% on average. Three times as many shaken copies changed none of 15 defects in AlN, HfO₂ and PbTiO₃ by over 1 meV, but shakes can miss a lower form altogether. Only fluorites can have had such starts, and the method says if they did. ", "series": ["The 180° wall on (21-30), an IDB* with a kink every 2½ cells, whose step moves those kinks, in AlN, a bulk crystal strained across its polar axis, by −2% in both directions, with c relaxed, as in a film, with a defect at (0.333, 0.667, 0) of the non-polar parent's cell, in a supercell of 216 sites, changing the defect", "The 180° wall on (21-30), an IDB* with a kink every 2½ cells, whose step moves those kinks, in AlN, with Mg in place of Al, with a charge of −1, at (0.333, 0.667, 0) of the non-polar parent's cell, changing the biaxial strain"], "lab_check": "No measured barrier or binding energy was found, nor any directly measured wall energy, so those are unchecked. The main method met five of six marks on walls' structure and gap, which were set beforehand. At GaN's (10-10) wall one domain's Ga layers lie 7.5 pm along c from the other's N layers, against a measured 8 ± 1 (7% less), and the wall expands by 4.7 pm, against 0 ± 4, which is the miss (1.7% of the planes' spacing; Labat et al., doi:10.1021/acsnano.5b03857). That plane is lower than (11-20), as is seen. The gap there is unchanged within 0.4%, where luminescence suggests a fall of 0.55% (arXiv:1607.04036). That met its mark only barely, so small changes of a gap shouldn't be trusted. In GaN with 31% Sc, the steps between facing columns are 2% larger for the metals, and 15% smaller for N, than those imaged in a film that its authors modelled at that share (arXiv:2312.08645).", "doubts": ["Some of these results are doubtful; see the notes after them."], "frame": "The wall lies in the xy plane, with the domain A above it and B below, and a step moves it upwards, so that B grows. From the non-polar parent, A's cations are shifted against its anions towards +x, and B's towards −x, and at a 90° wall both towards +z as well. A row is a line of atoms along x.", "meanings": "The binding energy is how far the lowest of the wall's places lies below the defect deep in the domain that it prefers. It's about zero or negative for a defect that repels the wall. The highest climb is the largest rise from any place to a later one as the wall passes, where steps beyond those calculated are taken to have the clean barrier.", "binding_energy_eV": {"r²SCAN+rVV10": 0.05, "r²SCAN": 0.05, "PBEsol": 0.043, "LDA": 0.043, "HSE06": 0.048}, "energy_deep_in_B_less_that_deep_in_A_eV": {"r²SCAN+rVV10": 0.0, "r²SCAN": 0.0, "PBEsol": 0.0, "LDA": 0.0, "HSE06": 0.0}, "clean_wall's_barrier_eV": {"r²SCAN+rVV10": 1.251, "r²SCAN": 1.248, "PBEsol": 1.161, "LDA": 1.209, "HSE06": 1.235}, "barrier_of_the_step_through_the_defect_upwards_and_downwards_eV": {"r²SCAN+rVV10": [1.136, 1.146], "r²SCAN": [1.14, 1.15], "PBEsol": [1.058, 1.069], "LDA": [1.094, 1.104], "HSE06": [1.129, 1.139]}, "highest_climb_to_pass_the_defect_upwards_and_downwards_eV": {"r²SCAN+rVV10": [1.464, 1.428], "r²SCAN": [1.464, 1.428], "PBEsol": [1.358, 1.327], "LDA": [1.402, 1.37], "HSE06": [1.446, 1.412]}, "agreement": "The methods agree on the sign of the defect's binding energy to the wall, and span 14% of the largest value. The methods agree on the sign of the barrier of the step through the defect, as the mean of its two directions, less the clean wall's, and span 11% of the largest value. The methods agree on the sign of the highest climb to pass the defect, in the harder direction, less the clean wall's barrier, and span 11% of the largest value.", "as_the_wall_passes": {"states": ["defect deep in A", "wall 3.3 Å below the defect", "top of band 1", "wall 2.3 Å below the defect", "top of band 2", "wall 1.3 Å below the defect", "top of band 3", "wall 0.3 Å below the defect", "top of band 4", "wall 0.7 Å above the defect", "top of band 5", "wall 1.7 Å above the defect", "top of band 6", "wall 2.7 Å above the defect", "top of band 7", "wall 3.7 Å above the defect", "defect deep in B"], "energies_eV": {"r²SCAN+rVV10": [0.0, -0.05, 1.219, 0.06, 1.318, -0.029, 1.209, 0.05, 1.186, 0.04, 1.414, 0.138, 1.357, 0.095, 1.27, -0.014, 0.0], "r²SCAN": [0.0, -0.051, 1.215, 0.059, 1.32, -0.025, 1.21, 0.055, 1.195, 0.044, 1.414, 0.137, 1.353, 0.094, 1.265, -0.015, 0.0], "PBEsol": [0.0, -0.043, 1.135, 0.059, 1.229, -0.036, 1.114, 0.038, 1.097, 0.028, 1.316, 0.131, 1.265, 0.09, 1.182, -0.011, 0.0], "LDA": [0.0, -0.043, 1.183, 0.06, 1.265, -0.039, 1.157, 0.035, 1.13, 0.025, 1.358, 0.133, 1.313, 0.092, 1.229, -0.012, 0.0], "HSE06": [0.0, -0.048, 1.204, 0.06, 1.306, -0.03, 1.193, 0.049, 1.178, 0.038, 1.398, 0.138, 1.343, 0.093, 1.254, -0.013, 0.0]}}, "in_r²SCAN+rVV10": {"clean_wall_energy_mJ_per_m2": 322, "single_domain": {"lattice_Å": {"a": 3.042, "c": 5.026}, "tensile_stress_GPa": {"a": -10.6, "c": 0.0}, "change_of_polarisation_as_the_wall_passes_by_Berry_phases_µC_per_cm2": 289.3}, "deep_in_A": {"Mg in place of Al": {"distances_to_the_nearest_counter_ions_Å": [1.99, 1.99, 1.99, 2.03, 3.13], "Bader_charge": 1.69}, "furthest_move_of_a_host_atom": "N, by 0.14 Å"}, "deep_in_B": {"Mg in place of Al": {"distances_to_the_nearest_counter_ions_Å": [1.99, 1.99, 1.99, 2.03, 3.13], "Bader_charge": 1.69}, "furthest_move_of_a_host_atom": "N, by 0.14 Å"}, "at_the_lowest_of_the_wall's_places": {"Mg in place of Al": {"distances_to_the_nearest_counter_ions_Å": [1.99, 1.99, 2.0, 2.03, 3.13], "Bader_charge": 1.69}, "furthest_move_of_a_host_atom": "N, by 0.15 Å"}}, "from_the_last_filled_level_to_the_first_empty_one_on_the_k-mesh_deep_in_A_deep_in_B_and_at_the_lowest_place_eV": {"about": "The charged sheet bends the bands across this cell, which can narrow these by 1 eV or more, and in a squat cell its images can widen them. So they're neither the crystal's gap nor a lone defect's level.", "r²SCAN+rVV10": [5.2, 5.2, 5.18], "HSE06": [5.99, 5.99, 5.97], "with_the_walls_and_no_defect": {"r²SCAN+rVV10": 5.92, "HSE06": 6.68}}, "structure_in_r²SCAN+rVV10": {"about": "The atoms within 3.9 Å of the defect at the lowest of the wall's places, in Å from it.", "atoms": ["Mg 0.000 0.000 0.000", "N -0.664 1.841 0.359", "N -0.665 -1.224 1.425", "N -0.672 -0.608 -1.788", "N 2.028 0.004 0.002", "Al -0.004 -2.275 -1.965", "Al 0.001 0.584 -2.964", "Al -0.004 2.299 1.992", "Al 0.002 2.889 -0.979", "Al -0.008 -2.876 1.020", "Al -0.004 -0.591 2.995", "Al -2.499 -0.579 -1.671", "Al -2.506 1.737 0.343", "Al -2.508 -1.156 1.339", "Al 2.526 -1.145 1.326", "Al 2.529 1.723 0.339", "Al 2.541 -0.573 -1.655", "N -3.130 0.003 0.005", "N -0.598 2.286 -2.634", "N -0.617 -3.429 -0.667", "N 1.917 -2.284 -1.965", "N 1.912 0.580 -2.969", "N -0.614 1.144 3.340", "N 1.893 -2.876 1.010", "N 1.892 2.886 -0.988", "N 1.897 2.301 2.004", "N 1.897 -0.578 3.003"]}, "notes_on_the_results": {"doubts": ["The lowest place is at an end of the range, so a deeper one may lie beyond it."]}, "run_times": ["r²SCAN+rVV10 relaxation of the unit cell in our DFT code, with starts or steps proposed by the learned potential PET-MAD, and its Berry phases, 2 runs (4 atoms): 26 to 32 s each on 8 vCPUs (AMD EPYC).", "r²SCAN+rVV10 relaxations and elastic bands of a clean wall in our DFT code, with starts or steps proposed by the learned potential PET-MAD (108 atoms): 1,051 s on 8 vCPUs (AMD EPYC).", "r²SCAN+rVV10 single points in our DFT code, with a search for lower electronic states (108 atoms): 88 s on 8 vCPUs (AMD EPYC).", "r²SCAN+rVV10 relaxations and elastic bands of the clean wall in the defect's cell, in our DFT code, with starts or steps proposed by the learned potential PET-MAD (216 atoms): 2,260 s on 16 vCPUs (AMD EPYC).", "r²SCAN+rVV10 relaxations of the defect with the wall at one place, in our DFT code, with starts or steps proposed by the learned potential PET-MAD, 10 runs (216 atoms): 112 to 437 s each on 16 vCPUs (AMD EPYC, Intel Xeon).", "r²SCAN+rVV10 relaxations in our DFT code, where the defect's forms at the wall's places differed, from each other's: 16 s on 16 vCPUs (Intel Xeon).", "r²SCAN+rVV10 elastic bands of one step of the wall, in our DFT code, with starts or steps proposed by the learned potential PET-MAD, 7 runs (216 atoms): 547 to 2,514 s each on 16 vCPUs (AMD EPYC, Intel Xeon).", "r²SCAN+rVV10 single points in our DFT code, with a search for lower electronic states, 2 runs (216 atoms): 240 to 625 s each on 16 vCPUs (AMD EPYC).", "r²SCAN relaxation of the unit cell in our DFT code, with starts or steps proposed by the learned potential PET-MAD, and its Berry phases, 2 runs (4 atoms): 22 to 27 s each on 8 vCPUs (AMD EPYC).", "r²SCAN single points in our DFT code, with a search for lower electronic states, 2 runs (216 atoms): 301 to 478 s each on 16 vCPUs (AMD EPYC 9R45, Intel Xeon).", "PBEsol relaxation of the unit cell in our DFT code, with starts or steps proposed by the learned potential PET-MAD, and its Berry phases, 2 runs (4 atoms): 20 to 27 s each on 8 vCPUs (AMD EPYC).", "PBEsol single points in our DFT code, with a search for lower electronic states, 2 runs (216 atoms): 172 to 777 s each on 16 vCPUs (AMD EPYC, AMD EPYC 9755).", "LDA relaxation of the unit cell in our DFT code, with starts or steps proposed by the learned potential PET-MAD, and its Berry phases, 2 runs (4 atoms): 17 to 25 s each on 8 vCPUs (AMD EPYC).", "LDA single points in our DFT code, with a search for lower electronic states, 2 runs (216 atoms): 346 to 689 s each on 16 vCPUs (AMD EPYC, Intel Xeon Platinum 8488C).", "HSE06 relaxation of the unit cell in our DFT code, with starts or steps proposed by the learned potential PET-MAD, 2 runs (4 atoms): 19 to 24 s each on 8 vCPUs (AMD EPYC).", "HSE06 single points in our DFT code, with a search for lower electronic states (216 atoms): 5,273 s on 16 vCPUs (Intel Xeon).", "HSE06 single points in our DFT code, with a search for lower electronic states (216 atoms): 200 s on one H100."]}